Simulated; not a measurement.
{"formula": "Ba2RuO3", "space_group": "Immm", "property": "Mössbauer parameters", "of": {"nucleus": "99Ru"}, "method": {"name": "r²SCAN", "program": "dft", "known_error": "In our tests its isomer shifts missed 11 measured ones by 0.06 mm/s on average, of a range of 1.9."}, "notes": ["The parameters are for atoms at rest. Velocities are for the γ ray of 89.4 keV. The coupling is eQVzz, for the excited level's tabulated quadrupole moment Q of +231 mb (Stone, IAEA, INDC(NDS)-0833, 2021).", "The hyperfine field rests on the calculated magnetic order, leaves out its orbital and dipolar parts, which can be as large, and isn't given as a value. In our tests on two oxides, with parallel spins, it was 0.9 and 2.9 times the measured one.", "The isomer shift is against Ru metal, from the density at the nucleus by a straight line that is fitted to the measured shifts of 11 sites. Four of those are complex ions, which we calculated in salts of our own choice. We haven't compared this nucleus's calculated couplings with measured ones.", "The gradients are those of the magnetic state, whose order, uneven filling of the orbitals or slight distortion can give a site a gradient or an asymmetry that the structure's symmetry forbids.", "The gradient at Ru depends on how its open d shell is filled, which spin–orbit coupling, left out here, can change. In our tests on four salts of Fe with nearly degenerate d orbitals, the splittings were mostly 1.6 to 3 times too large.", "The remaining notes are on the crystal's structure and ground state.", "r²SCAN can choose the wrong magnetic order, or give one to a crystal that really has none."], "caution": "The crystal's structure or ground state is in some doubt; see the notes after the results.", "structure": {"cell": {"a": 3.923, "b": 4.001, "c": 13.444}, "sites": [["Ba", "4i", 0, 0, 0.3534], ["Ru", "2a", 0, 0, 0], ["O", "2b", 0, 0.5, 0.5], ["O", "4i", 0, 0, 0.1542]], "relaxed_in": "r²SCAN", "starting_structure": "a calculated one from the Open Quantum Materials Database"}, "values": {"sites": {"Ru": {"isomer_shift_mm_per_s": -0.33, "quadrupole_coupling_mm_per_s": 0.9, "Vzz_1e21_V_per_m2": 11.7, "asymmetry": 0.25, "Vzz_axis": "at 22° to its shortest bond (to O)", "contact_hyperfine_field_T": null}}}, "ground_state": {"method": "r²SCAN", "program": "dft", "energy_above_hull_meV_per_atom": 87, "magnetic_order": "antiferromagnetic"}, "notes_on_the_results": {"notes": ["At Ru the calculation gives a contact hyperfine field of size 36.2 T.", "By Löwdin's projections, Ru's d orbitals hold 6.70 electrons, and dxy + dx²−y² − (dxz + dyz)/2 − dz² is +0.92, with z along the axis of Vzz. These counts move charge from anions to cations, so they compare only between sites with like neighbours, and to about 0.03 electron. A positive imbalance makes Vzz more positive, but uneven p orbitals, which aren't counted, often outweigh it.", "The remaining notes are on the crystal's structure and ground state.", "In its magnetic order, a distortion strains the crystal by up to 1.4% and shifts atoms by up to 0.05 Å, which is averaged out in the structure that is given.", "Without a U, the gap in r²SCAN of a compound with moments on an open d shell can be several times too narrow.", "The ground state leaves out spin–orbit coupling, which is strong on Ru, and can change or remove the moments, and with them the order and any gap."]}, "run_times": {"this_property": ["r²SCAN single point with electric field gradients (12 atoms, 240 k-points, spin-polarised): 32 s on 16 vCPUs (AMD EPYC).", "r²SCAN single point (12 atoms, 240 k-points, spin-polarised): 36 s on 16 vCPUs (AMD EPYC).", "Together these used 18 vCPU-minutes."]}}